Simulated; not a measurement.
{"formula": "CaNiCu4", "space_group": "P-6m2", "property": "relaxed structure and formation energy", "method": {"name": "r²SCAN", "program": "dft", "known_error": "On alloys and other crystals with few anions or none in our tests, it missed measured formation enthalpies by 0.05 eV per atom and volumes by 1.5% on average. Its competing phases and elements may have used any of our builds. Put on one zero, their energies agreed within 0.13 meV per atom in nine of ten, but about one magnetic run in fifty ended in another state."}, "notes": ["A learned potential took the relaxation's first steps, and DFT finished it. No distortion of lower symmetry was looked for, except any that an order of spins or orbitals brings, so the crystal may be unstable against one.", "The hull is built from a list of measured and predicted phases of these elements, in the same method. Most of those were relaxed by a learned potential and then loosely by DFT, which in a few left the potential's cell as it was.", "In our tests the cohesive energies of 22 transition metals missed by 0.4 eV per atom on average, and a compound carries its elements' errors in proportion.", "The states at the Fermi level are averaged over about 0.1 eV.", "A label such as Cu1 counts that element's sites, in the structure's order.", "The formation energy is relative to fcc Ca, ferromagnetic fcc Ni and fcc Cu.", "Our list of phases has no other structure of this formula, so none was compared."], "values": {"formation_energy_eV_per_atom": -0.116, "energy_above_hull_meV_per_atom": 0, "cohesive_energy_eV_per_atom": 3.83, "band_gap_eV": 0.0, "states_at_fermi_level_per_eV_per_atom": 0.34, "unenhanced_sommerfeld_coefficient_mJ_per_K2_per_mol_of_atoms": 0.79, "density_g_per_cm3": 6.81, "volume_Å3_per_atom": 14.34, "magnetic_order": "none", "dimensions_of_bonding": 3, "is_polar": false, "nearest_neighbours_Å": {"Ni–Cu": 2.45, "Cu–Cu": 2.46, "Ca–Ni": 2.89}, "neighbours": {"Ca": "3 Ni at 2.89 Å and 15 Cu (3 at 2.89 and 12 at 3.19 Å)", "Ni": "9 Cu (6 at 2.45 and 3 at 2.89 Å) and 3 Ca at 2.89 Å", "Cu1": "6 Cu at 2.46 Å, 3 Ni at 2.89 Å and 3 Ca at 2.89 Å", "Cu2": "2 Ni at 2.45 Å, 6 Cu (2 at 2.46, 2 at 2.48 and 2 at 2.51 Å) and 4 Ca at 3.19 Å [icosahedron]"}, "shortest_distances_of_other_pairs_Å": {"Ca–Ca": 3.98, "Ni–Ni": 3.98}, "lowest_mixture_of_other_formulas": [{"formula": "CaCu5", "space_group": "P6/mmm", "share_of_atoms": 0.75, "formation_energy_eV_per_atom": -0.115, "structure_is_from": "the Materials Project"}, {"formula": "CaNi4Cu", "space_group": "P-6m2", "share_of_atoms": 0.25, "formation_energy_eV_per_atom": -0.09, "structure_is_by_analogy": true}], "energy_above_that_mixture_meV_per_atom": -7}, "structure": {"cell": {"a": 4.997, "c": 3.978}, "sites": [["Ca", "1a", 0, 0, 0], ["Ni", "1c", "1/3", "2/3", 0], ["Cu", "1e", "2/3", "1/3", 0], ["Cu", "3k", 0.4991, 0.5009, 0.5]], "relaxed_in": "r²SCAN", "before_relaxation": {"source": "a guess, made by putting other elements into another crystal's structure, and relaxing or resizing it with learned potentials", "space_group": "P-6m2", "cell": {"a": 5.007, "c": 3.977}, "sites": [["Ca", "1a", 0, 0, 0], ["Ni", "1c", "1/3", "2/3", 0], ["Cu", "1e", "2/3", "1/3", 0], ["Cu", "3k", 0.499, 0.501, 0.5]]}}, "notes_on_the_results": {"notes": ["The relaxed crystal is itself among the listed phases, one built by analogy with a form of HoNiCu₄.", "No lower state came from starting with parallel or opposed spins."]}, "run_times": {"relaxation_and_ground_state": ["The learned potential PET-OMat, first guess at the structure, which DFT may not use (6 atoms): 8 s on 4 vCPUs (AMD EPYC).", "r²SCAN single point, 12 runs: from 7 s (6 atoms, 441 k-points, light settings) to 47 s (12 atoms, 216 k-points, spin-polarised, light settings) on 4 vCPUs (AMD EPYC), summing to 3.7 min.", "r²SCAN relaxation (6 atoms, 576 k-points, 5 steps): 17 s on 4 vCPUs (AMD EPYC).", "r²SCAN single point with band energies (6 atoms, 640 k-points, bands at 213 k-points): 33 s on 4 vCPUs (Intel Xeon).", "Together these used 19 vCPU-minutes."]}}